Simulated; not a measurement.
{"formula": "BiInTeS2", "space_group": "P2_1/m", "property": "point defect", "of": {"defect": "Bi on In's site"}, "method": {"name": "HSE06 supercell at one k-point, with the atoms held where r²SCAN+rVV10 left them after a search in PBEsol, and corrected for its size", "program": "VASP 6.6.1, with our DFT code for the band gap and the permittivities, and pydefect 0.10.1 for the correction"}, "notes": ["Charges from +2 to 0 were calculated, in a supercell of 50 atoms whose images lie 11.0 Å apart. There, at one mean-value k-point, away from Γ, VASP relaxed eleven defect structures with PBEsol, and then, with r²SCAN+rVV10, the best at each charge that the defect held. A relaxation stops, often at its first step in the second functional, once it is predicted to gain under 4 meV more in the first or 8 meV in the second, and that gain is counted. One that runs out of steps may have up to 50 meV left. The size correction (after Kumagai and Oba) uses a static permittivity of 20 to 109 by axis.", "Only the nearest neighbours are listed, so longer bonds may be left out.", "The remaining notes are on the crystal's structure and ground state.", "With spin–orbit coupling a gap in r²SCAN+rVV10 is usually too narrow, so it needn't be nearer the real one than the gap without."], "caution": "Some of these results are doubtful; see the notes after them.", "values": {"host_band_gap_eV": 1.61, "stable_charges": [2, 0], "further_charges_may_be_stable": true, "transition_levels": [{"charges": "+2/0", "above_valence_band_eV": 0.71, "below_conduction_band_eV": 0.9}]}, "structure": {"cell": {"a": 6.748, "b": 5.321, "c": 7.947, "beta": 96.66}, "sites": [["Bi", "2e", 0.2416, 0.25, 0.4084], ["In", "2e", 0.1172, 0.25, 0.8619], ["Te", "2e", 0.4946, 0.25, 0.7628], ["S", "2e", 0.9015, 0.25, 0.5711], ["S", "2e", 0.9453, 0.25, 0.1215]], "relaxed_in": "r²SCAN+rVV10", "starting_structure": "a calculated one from the Alexandria database"}, "ground_state": {"method": "r²SCAN+rVV10", "program": "our DFT code", "energy_above_hull_meV_per_atom": 110, "magnetic_order": "none"}, "notes_on_the_results": {"notes": ["VASP then ran HSE06 on three of the defect's structures and on the perfect cell, with the atoms held. Those are the states that were stable in r²SCAN or might become so, and the hybrid hasn't tested any other charge. The valence-band top is the perfect cell's highest level, moved by r²SCAN's step from its k-point to the true top, and the gap of 1.6 eV is HSE06's by our DFT code. These values leave out spin–orbit coupling, which narrows the ground state's gap by 0.12 eV.", "As the Fermi level rises through the gap, the defect's charge goes from +2 to 0. (+2/0) lies 0.71 eV above the valence-band top and 0.90 eV below the conduction-band bottom. It takes more than one electron at once (negative U), and there the charge +1 lies 0.34 eV higher. No negative state was found to be stable in the gap.", "Counting from the valence-band top, the study from r²SCAN+rVV10's energies, in the same gap, has (+2/0) at 0.64 eV.", "At a charge of +2, it has 4 S at 2.55 to 2.78 Å and 1 Te at 3.10 Å, where In had 4 S at 2.48 to 2.70 Å and 1 Te at 2.75 Å. At a charge of 0, it has 4 S at 2.72 to 2.76 Å and 1 Te at 3.00 Å, where In had 4 S at 2.48 to 2.70 Å and 1 Te at 2.75 Å.", "No run was made at a negative charge, since the search stops where PBEsol shows no level of the defect's own for more electrons, so such a state isn't ruled out. Not every starting structure settled in the search for a distortion that traps an electron at a charge of +2, so a lower state at a charge of +1 may have been missed.", "The remaining notes are on the crystal's structure and ground state.", "Spin–orbit coupling narrows the gap in r²SCAN+rVV10 little, if at all. In our tests on such compounds of Pb, Bi or Po, that gap was typically 20 to 30% narrower than HSE06's, which may itself be too wide."], "on_the_method": {"known_error": "This sort of defect wasn't checked systematically, but donors' levels deeper than 0.1 eV were 0.3 eV from measured ones on average, and anion vacancies' 0.5 eV."}}, "run_times": {"this_property": ["Our DFT code, r²SCAN single point, 2 runs (10 atoms): 6 s (36 k-points) and 17 s (150 k-points) on 4 vCPUs (AMD EPYC).", "Our DFT code, r²SCAN single point with band energies (10 atoms, 36 k-points, bands at 97 k-points): 9 s on 16 vCPUs (AMD EPYC).", "Our DFT code, r²SCAN single point with band energies, 4 runs (10 atoms): from 9 s (36 k-points, bands at 10 k-points) to 22 s (36 k-points, bands at 67 k-points) on 4 vCPUs, summing to 55 s.", "Our DFT code, HSE06 single point with band energies (10 atoms, 75 k-points, bands at 9 k-points): 6.4 min on 16 vCPUs (AMD EPYC).", "Our DFT code, r²SCAN DFPT Γ-point phonons, permittivity and Born charges with their ground state (10 atoms, 60 k-points, 280-point k-mesh for the density and further k-points of its own for the field's response): 98 s on 16 vCPUs (AMD EPYC).", "Our DFT code, r²SCAN DFPT Γ-point phonons with their ground state (10 atoms, 210 k-points): 56 s on 16 vCPUs (AMD EPYC).", "pydefect, finite-size charge corrections, 10 runs: 2 to 4 s each on 4 vCPUs (AMD EPYC), summing to 26 s.", "Its runs, timed or not, include those on the perfect crystal, and the semilocal search for the defect's structures."]}}